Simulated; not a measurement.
{"subject": "Segregation of Ta in place of Al to the (211) twin boundary of CuAl2 (θ phase)", "series": ["Guests in place of Al at the (211) twin boundary of CuAl2 (θ phase), in which the guest changes", "Ta in place of Al at the grain boundaries of CuAl2 (θ phase), in which the boundary changes"], "method": "Plane-wave PAW r²SCAN, at a cutoff of 450 eV, with no spin–orbit coupling, zero-point energy or entropy. The periodic cell has 144 sites and one guest for every 0.74 nm² of the boundary, 8.4 Å from its images. Its size is fixed, and its second boundary, whose atoms are held, is 14.1 Å away. The learned potential PET-MAD proposed forms at the boundary from 71 starts. r²SCAN relaxed 8 of those forms, mostly the likeliest to be lowest. The perfect crystal, in a cell of 96 sites, was searched likewise. Throughout, the perfect crystal included, the guest replaces one Al atom. It may prefer another sort of site, which isn't compared here. A guest beside a vacancy wasn't tried, and a large one may lie lower there. Relaxations ran to 0.015 eV/Å, looser than the program's default, on 5 k-points with a Gaussian smearing of 0.25 eV. Each energy is a single point on 27 k-points, at a smearing of 0.15 eV, with a search for lower electronic states, extrapolated to no smearing. In those the program solves a few k-points and interpolates to the rest, which isn't its default, and the search's trials take a coarser mesh. The other cells' meshes are about as dense. The other methods are such single points on r²SCAN's lowest structures, scaled to their own volume of CuAl2: PBEsol (360 eV, lengths × 1.0011) and RPBE (360 eV, lengths × 1.0199). Neighbours are an element's atoms up to 1.25 times as far as its nearest. A Bader charge is left out where the program warned that the basins are ill-defined. A segregation energy is a form's energy less that of the guest's lowest form in the perfect crystal, so a negative one means that the boundary binds it. Whether the guest would dissolve or precipitate isn't tested.", "known_errors": "In our tests on 6 cases in conducting compounds, twice the area moved the lowest segregation energy by 0.03 eV on average (3% of the mean size, and at most 0.05 eV), and the change in the work of separation by 0.02 eV on average (2% of the mean size, and at most 0.03 eV). Harder searches on other potentials found a form over 0.05 eV lower, in the bulk or at the boundary, in 1 of 20 random cases, and on the faces in 1 of 20. The wider cells were of NiAl, RuAl and TiN, the searches were in those, ZrN and TaN, and neither had a silicide or an antisite.", "lab_check": "Too few measurements could be compared to pass or fail our segregation energies in conducting compounds. Against the only one, a loosely measured free energy in NiAl, r²SCAN bound the guest too strongly, by 438% of the measured size.", "clean_boundary": {"method": "r²SCAN", "crystal": "θ phase", "disorientation_deg": 68.16, "energy_J_m2": 0.283, "excess_volume_A": -0.0, "work_of_separation_J_m2": 2.2, "roomiest_hole_radius_A": 2.11, "roomiest_hole_radius_in_the_bulk_A": 1.85, "repeat_in_coincidence_cells": 1, "found_by": "A search of 873 trials on interatomic potentials, ranked by the learned PET-MAD, varied the grains' slide, the boundary's number of atoms and its repeat, at the crystal's composition. r²SCAN relaxed the lowest candidates, and this is the lowest of those that ended soundly, or the simplest that ties with it."}, "in_the_perfect_crystal": [{"form": "in place of Al", "r²SCAN": {"site_without_the_guest": {"neighbours": "4 Cu at a mean 2.56 Å and 11 Al at a mean 3.04 Å", "Voronoi_volume_A3": 15.6}, "guest_to_neighbours_A": {"Al": [2.66, 2.91, 2.92, 2.93, 2.93, 2.94, 2.95, 3.08, 3.08], "Cu": [2.7, 2.7, 2.71, 2.71]}, "guest_Voronoi_volume_A3": 16.0, "largest_move_of_the_host_A": 0.21, "guest_Bader_charge_e": 0.13}}], "at_the_boundary": [{"form": "in place of Al, 1.1 Å from the plane", "such_places_per_nm2": 2.71, "r²SCAN": {"site_without_the_guest": {"neighbours": "5 Cu at a mean 2.59 Å and 9 Al at a mean 3.00 Å", "Voronoi_volume_A3": 15.3}, "guest_off_that_site_A": 0.46, "guest_to_neighbours_A": {"Al": [2.66, 2.79, 2.81, 2.83, 2.87, 2.9, 3.0], "Cu": [2.69, 2.74, 2.8, 2.84, 2.89, 3.01, 3.04]}, "guest_Voronoi_volume_A3": 15.7, "largest_move_of_the_host_A": 0.26, "guest_Bader_charge_e": 0.32, "segregation_energy_eV": -0.65}}, {"form": "in place of Al, 1.0 Å from the plane", "such_places_per_nm2": 2.71, "r²SCAN": {"site_without_the_guest": {"neighbours": "3 Cu at a mean 2.50 Å and 10 Al at a mean 3.01 Å", "Voronoi_volume_A3": 16.0}, "guest_to_neighbours_A": {"Cu": [2.62, 2.67, 2.68, 3.19], "Al": [2.68, 2.73, 2.86, 2.93, 2.93, 2.96, 3.1, 3.16, 3.16, 3.19, 3.23]}, "guest_Voronoi_volume_A3": 16.2, "largest_move_of_the_host_A": 0.17, "segregation_energy_eV": -0.3}}, {"form": "in place of Al, 1.5 Å from the plane", "such_places_per_nm2": 2.71, "r²SCAN": {"site_without_the_guest": {"neighbours": "4 Cu at a mean 2.63 Å and 10 Al at a mean 2.96 Å", "Voronoi_volume_A3": 15.4}, "guest_to_neighbours_A": {"Cu": [2.69, 2.75, 2.76, 2.8], "Al": [2.7, 2.72, 2.78, 2.83, 2.89, 3.04, 3.08, 3.08, 3.15, 3.25]}, "guest_Voronoi_volume_A3": 16.0, "largest_move_of_the_host_A": 0.33, "guest_Bader_charge_e": -0.17, "segregation_energy_eV": -0.28}}, {"form": "in place of Al, 0.9 Å from the plane", "such_places_per_nm2": 2.71, "r²SCAN": {"site_without_the_guest": {"neighbours": "4 Cu at a mean 2.52 Å and 10 Al at a mean 3.02 Å", "Voronoi_volume_A3": 15.5}, "guest_off_that_site_A": 0.68, "guest_to_neighbours_A": {"Al": [2.66, 2.68, 2.81, 2.82, 2.93, 2.95, 3.02, 3.16, 3.22], "Cu": [2.71, 2.75, 2.81, 2.89, 3.28]}, "guest_Voronoi_volume_A3": 16.4, "largest_move_of_the_host_A": 0.36, "guest_Bader_charge_e": -0.1, "segregation_energy_eV": -0.21}}, {"form": "in place of Al, 3.3 Å from the plane", "such_places_per_nm2": 2.71, "r²SCAN": {"site_without_the_guest": {"neighbours": "4 Cu at a mean 2.58 Å and 11 Al at a mean 3.05 Å", "Voronoi_volume_A3": 15.7}, "guest_off_that_site_A": 0.59, "guest_to_neighbours_A": {"Al": [2.67, 2.78, 2.84, 2.92, 2.92, 2.98, 2.99, 3.06, 3.1], "Cu": [2.79, 2.83, 2.83, 2.85, 3.33]}, "guest_Voronoi_volume_A3": 16.7, "largest_move_of_the_host_A": 0.49, "guest_Bader_charge_e": 0.18, "segregation_energy_eV": -0.18}}, {"form": "in place of Al, 3.3 Å from the plane", "such_places_per_nm2": 2.71, "r²SCAN": {"site_without_the_guest": {"neighbours": "4 Cu at a mean 2.56 Å and 11 Al at a mean 3.03 Å", "Voronoi_volume_A3": 15.5}, "guest_to_neighbours_A": {"Cu": [2.67, 2.69, 2.7, 2.72], "Al": [2.72, 2.83, 2.84, 2.94, 2.96, 2.96, 3.0, 3.01, 3.11, 3.11, 3.27]}, "guest_Voronoi_volume_A3": 15.7, "largest_move_of_the_host_A": 0.17, "segregation_energy_eV": -0.14}}, {"form": "in place of Al, 1.4 Å from the plane (the roomiest site)", "such_places_per_nm2": 2.71, "r²SCAN": {"site_without_the_guest": {"neighbours": "3 Cu at a mean 2.57 Å and 10 Al at a mean 3.00 Å", "Voronoi_volume_A3": 16.5}, "guest_to_neighbours_A": {"Cu": [2.62, 2.7, 2.7], "Al": [2.78, 2.79, 2.84, 2.9, 2.9, 2.93, 2.96, 3.0, 3.2, 3.2, 3.31]}, "guest_Voronoi_volume_A3": 16.4, "largest_move_of_the_host_A": 0.16, "guest_Bader_charge_e": 0.1, "segregation_energy_eV": 0.01}}, {"form": "in place of Al, 1.0 Å from the plane (the tightest site)", "such_places_per_nm2": 2.71, "r²SCAN": {"site_without_the_guest": {"neighbours": "3 Cu at a mean 2.49 Å and 10 Al at a mean 2.94 Å", "Voronoi_volume_A3": 15.2}, "guest_to_neighbours_A": {"Cu": [2.59, 2.64, 2.68], "Al": [2.71, 2.73, 2.75, 2.78, 2.88, 2.89, 2.92, 2.98, 3.02, 3.05]}, "guest_Voronoi_volume_A3": 15.2, "largest_move_of_the_host_A": 0.27, "guest_Bader_charge_e": -0.32, "segregation_energy_eV": 0.12}}], "lowest_form": {"segregation_energy_eV": {"r²SCAN": -0.65, "PBEsol": -0.63, "RPBE": -0.6}, "agreement": "The methods agree on the sign. In r²SCAN, PBEsol and RPBE the boundary binds the guest. They span 0.05 eV, or 8% of the largest."}, "cohesion": {"method": "The cell is parted at the weakest cut that was found for the clean boundary (others may be as weak) by 13 Å of vacuum, with a dipole correction, and relaxed. The change in the work of separation is the guest's energy on the faces less that in its lowest form at the boundary (Rice and Wang's measure), so a positive one strengthens it and a negative one embrittles it. This is ideal brittle parting, with no plasticity, and it matters only as far as the guest gathers there. r²SCAN relaxed 4 of the potential's forms on the faces.", "lab_check": "Too few measurements could be compared to pass or fail our changes to cohesion in conducting compounds. r²SCAN had the right sign for 0 of 2 guests that mechanical tests find to strengthen NiAl's boundaries, or for 2 of 2 with the guest left where the cut finds it. No other compound was checked.", "with_the_guest_in_its_lowest_form_on_or_just_under_either_face": {"form": "in place of Al, 3.1 Å beneath the outermost plane of a face that ends in Al and Cu", "r²SCAN": {"site_without_the_guest": {"neighbours": "4 Cu at a mean 2.58 Å and 10 Al at a mean 2.97 Å", "Voronoi_volume_A3": 15.3}, "guest_to_neighbours_A": {"Al": [2.65, 2.86, 2.88, 2.91, 2.91, 2.92, 2.96, 3.01, 3.04, 3.12], "Cu": [2.74, 2.75, 2.76, 2.83]}, "guest_Voronoi_volume_A3": 16.0, "largest_move_of_the_host_A": 0.26, "guest_Bader_charge_e": 0.03, "change_in_work_function_eV": 0.06, "segregation_energy_eV": -0.03}, "change_in_work_of_separation_eV_per_guest": {"r²SCAN": 0.62, "PBEsol": 0.6, "RPBE": 0.56}, "at_this_coverage": {"r²SCAN": {"J_m2": 0.13, "percent_of_the_clean_work": 6.1}}, "agreement": "The methods agree on the sign. In r²SCAN, PBEsol and RPBE it raises the work of separation of the boundary. They span 0.06 eV, or 10% of the largest."}, "with_the_guest_left_where_that_cut_finds_it": {"form": "in place of Al, 0.6 Å beneath the outermost plane of a face that ends in Al and Cu, though open to the vacuum", "r²SCAN": {"site_without_the_guest": {"neighbours": "4 Cu at a mean 2.49 Å and 7 Al at a mean 3.07 Å"}, "guest_to_neighbours_A": {"Cu": [2.57, 2.58, 2.62, 2.63], "Al": [2.73, 2.89, 2.93, 2.96, 2.99, 3.0, 3.1]}, "largest_move_of_the_host_A": 0.42, "change_in_work_function_eV": 0.08, "segregation_energy_eV": 1.02}, "change_in_work_of_separation_eV_per_guest": {"r²SCAN": 1.67, "PBEsol": 1.53, "RPBE": 1.46}, "at_this_coverage": {"r²SCAN": {"J_m2": 0.36, "percent_of_the_clean_work": 16.5}}, "agreement": "The methods agree on the sign. In r²SCAN, PBEsol and RPBE it raises the work of this parting, which isn't the easiest. They span 0.21 eV, or 13% of the largest."}}, "structure": {"about": "The lowest form at the boundary, relaxed in r²SCAN, in Å, from the guest outwards. The boundary is normal to z.", "cell": [[6.84, -4.802, 0.0], [1.689, 9.603, 0.0], [0.0, 0.0, 28.107]], "atoms": "Ta 0.00 0.00 0.00; Al -1.31 0.35 2.29; Cu 1.25 1.07 -2.12; Cu -1.23 -2.27 -0.94; Al 1.06 -1.24 2.27; Cu -0.30 2.59 -1.01; Al 2.66 -0.61 -0.68; Al 1.93 2.07 0.02; Cu -2.74 -0.68 0.35; Al 1.00 -2.68 0.04; Cu -1.19 -2.15 1.51; Al 0.38 -1.27 -2.57; Al -2.46 1.70 -0.21; Cu -0.34 2.63 1.43; Cu 1.21 1.20 2.53; Al -1.11 1.35 -2.98; Al -2.64 -0.71 -2.19; Al 3.58 0.76 1.85; Cu 2.72 -0.46 -3.23; Cu 0.34 -3.80 -2.04; Cu 0.33 -3.61 2.65; Cu -1.91 4.14 0.31; Al 1.97 3.59 2.16; Al 1.21 3.51 -2.78; Al -2.65 2.94 2.49; Al -3.49 -1.85 2.51; Cu 2.68 -0.32 3.85; Al -1.15 -2.09 4.07; Al 2.75 -2.93 -2.51; Al 3.58 1.87 -2.57; Al 0.36 0.07 4.80; Al -0.31 2.69 4.02; Al 0.49 4.83 -0.32; Al 1.23 1.08 -4.62; Al -2.00 -3.42 -3.01; Al -1.81 4.08 -2.27; Al -1.11 -1.06 -4.85; Al 2.65 -4.02 1.78; Al -2.71 0.57 4.48; Al 1.85 -2.65 4.52; Al -0.40 5.12 2.26; Al 2.67 2.16 4.47; Al 1.79 -5.36 -0.60; Cu -1.13 1.40 -5.53; Al 1.85 -1.61 -5.32; Cu -2.63 2.88 -4.38; Cu -3.48 -1.90 -4.37; Al 0.36 -3.72 -4.58; Al -3.49 0.57 -4.99; Al -0.31 3.75 -4.96; Cu -3.50 -1.77 5.04; Cu 1.88 -5.24 -3.17; Cu -2.63 3.04 5.04; Cu -1.12 1.58 6.20; Cu 1.82 -5.11 3.86; Cu 0.35 -0.06 -6.72; Cu -1.98 -3.36 -5.55; Al 2.70 3.23 -5.33; Al -0.50 -4.78 4.81; Al -1.80 6.58 -0.22; Al 2.71 -0.23 6.40; Al 0.38 -2.37 6.72; Al -1.97 -0.75 6.84; Al -1.84 5.36 4.46; Al 1.22 2.43 6.72; Cu -1.97 -3.22 6.19; Cu 0.38 0.11 7.35; Al -0.50 -2.38 -7.35; Al 0.35 2.42 -7.35; Al 2.69 0.79 -7.23; Al -2.62 5.36 -5.01; Al -2.00 0.26 -7.66; Al -2.64 2.94 -6.93; Al -3.49 -1.85 -6.93; Al -1.13 4.05 6.84; Al -3.47 1.90 7.16; Cu 1.84 -1.54 -7.88; Cu -0.49 -4.85 -6.73; Al 1.86 -5.03 6.41; Al 1.86 -4.01 -7.22; Cu -0.48 -4.70 7.36; Cu 1.88 -1.35 8.52; Cu 2.68 3.26 -7.88; Al -1.10 1.67 8.75; Al -1.16 5.07 -7.65; Al 0.32 -0.05 -9.27; Al 1.90 1.12 9.13; Al -1.95 -3.13 8.74; Al -0.46 -1.00 9.49; Cu 2.73 3.44 8.52; Al -3.45 -0.49 9.09; Cu -3.50 1.79 -9.04; Al 1.06 -3.68 9.13; Al -1.15 2.64 -9.56; Al -2.00 -2.16 -9.57; Al -2.63 6.69 7.16; Al 3.38 -0.54 -9.61; Al 0.38 3.80 9.49; Al 1.83 2.09 -10.01; Al -2.61 4.32 9.09; Al 0.98 -2.71 -10.01; Cu -1.99 0.33 -10.22; Cu -3.44 1.98 9.70; Al -0.52 -4.85 -9.28; Cu -1.94 0.55 10.89; Al 2.53 -5.33 -9.60; Al 1.91 -1.28 11.05; Al 0.40 1.43 11.34; Cu -1.15 5.13 -10.22; Cu -2.66 6.60 -9.04; Cu -0.54 -1.22 -11.46; Al -0.44 -3.37 11.33; Al 1.90 -0.34 -11.78; Cu 0.31 3.58 -11.46; Al -2.81 -1.78 11.54; Al -0.50 1.21 -11.96; Cu -0.43 -0.89 12.04; Al -1.97 3.02 11.54; Cu -2.59 6.79 9.69; Cu -1.10 5.35 10.90; Al 3.42 0.82 11.82; Al 3.31 -2.89 -11.58; Al 4.16 1.91 -11.58; Al -1.34 -3.59 -11.96; Al -2.87 -0.72 -12.26; Al 1.07 -6.08 11.05; Cu 0.42 3.92 12.03; Al 2.57 -3.98 11.82; Cu 1.82 2.11 -12.56; Cu 0.98 -2.69 -12.56; Al 1.05 -5.14 -11.78; Al -2.02 4.08 -12.26; Cu 1.10 -2.43 13.09; Cu 1.95 2.37 13.09; Al -1.90 0.70 13.48; Al 1.07 0.12 13.76; Cu 3.45 0.74 -13.73; Al -1.15 -1.95 -14.00; Al -0.30 2.85 -14.00; Al 3.34 -1.69 13.81; Al 0.22 -4.69 13.76; Cu 2.60 -4.06 -13.73; Al -1.05 5.50 13.48; Al 2.49 -6.49 13.81"}, "run_times": ["relaxations with the learned potential PET-MAD, which propose the guest's sites, 3 runs (96 to 144 atoms): 63 to 269 s each on 16 vCPUs (AMD EPYC).", "r²SCAN relaxation, 15 runs (96 to 144 atoms): 84 to 1,231 s each on 8 vCPUs (AMD EPYC, AMD EPYC 9755, Intel Xeon).", "r²SCAN single point, with a search for lower electronic states, in the DFT code (96 atoms): 375 s on 8 vCPUs (AMD EPYC).", "r²SCAN single point, with a search for lower electronic states, in the DFT code, 9 runs (96 to 144 atoms): 217 to 1,055 s each on 16 vCPUs (AMD EPYC, Intel Xeon).", "PBEsol stresses of the perfect crystal, for its lattice, in the DFT code (6 atoms): 51 s on 16 vCPUs (AMD EPYC).", "PBEsol single point, with a search for lower electronic states, in the DFT code, 2 runs (96 atoms): 158 to 196 s each on 8 vCPUs (AMD EPYC, Intel Xeon).", "RPBE stresses of the perfect crystal, for its lattice, in the DFT code (6 atoms): 49 s on 16 vCPUs (AMD EPYC).", "RPBE single point, with a search for lower electronic states, in the DFT code, 2 runs (96 atoms): 138 to 244 s each on 8 vCPUs (AMD EPYC, Intel Xeon).", "r²SCAN single point, with a search for lower electronic states, in the DFT code, 4 runs (144 atoms): 36 to 47 s each on one H100.", "PBEsol single point, with a search for lower electronic states, in the DFT code (144 atoms): 177 s on 16 vCPUs (AMD EPYC).", "PBEsol single point, with a search for lower electronic states, in the DFT code (144 atoms): 15 s on one H200.", "RPBE single point, with a search for lower electronic states, in the DFT code (144 atoms): 214 s on 16 vCPUs (AMD EPYC).", "RPBE single point, with a search for lower electronic states, in the DFT code (144 atoms): 18 s on one H200.", "r²SCAN relaxation, 4 runs (144 atoms): 290 to 710 s each on 16 vCPUs (AMD EPYC, Intel Xeon).", "r²SCAN single point, with a search for lower electronic states, in the DFT code (144 atoms): 44 s on one H200.", "PBEsol single point, with a search for lower electronic states, in the DFT code, 3 runs (144 atoms): 22 to 27 s each on one H100.", "RPBE single point, with a search for lower electronic states, in the DFT code, 3 runs (144 atoms): 24 to 27 s each on one H100."]}